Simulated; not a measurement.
{"subject": "Diffusion of one Sn adatom on Cu(110)", "series": ["Adatoms on Cu(110), in which the adatom changes", "Sn adatoms on metals' fcc (110) faces, in which the substrate's metal changes"], "substrate": "The cell has Cu₈₄ and one adatom, in 10.07 × 10.68 Å at 90°, and is 23.1 Å high. It was cut from the fcc crystal (a = 3.561 Å in r²SCAN+rVV10), with close-packed rows along x, and its lowest 36 atoms are held. The clean slab was relaxed in each semilocal method, also from one random shake, which found nothing lower by over 0.02 eV. No other reconstruction was tried, whatever the real face does.", "method": {"r²SCAN+rVV10": "Plane-wave PAW in the DFT code, with a cutoff of 450 eV (the middle of a smooth one), 3 × 3 k-points centred on Γ, Gaussian smearing of 0.15 eV extrapolated to zero, and a dipole correction. Sites and saddles were run without spin, unless a test of each found a lower magnetic state. Each site and saddle is converged to 0.03 eV/Å on DFT's own forces, and each saddle's DFT curvature along its path is negative or nearly zero, unless a doubt says otherwise. Forces had an SCF tolerance of 1e-6 eV an atom, which is looser than the default. Each energy had the default, and the program's search for lower electronic states.", "PBEsol": "Converged in the same way at its own lattice constant (+0.1%), with a cutoff of 420 eV. Its points began at r²SCAN+rVV10's, and it had no search of its own for other sites or paths.", "RPBE": "Converged in the same way at its own lattice constant (+3.2%), with a cutoff of 420 eV. Its points began at r²SCAN+rVV10's, and it had no search of its own for other sites or paths.", "search": "The learned potential PET-MAD-S v1.6.0 and then PET-OMAD-S v1.0.0, corrected to this case's 19 r²SCAN+rVV10 points, proposed the structures. From 7 unlike places it found 1 site and traced 2 paths between sites, and 2 exchanges with one surface atom, of which DFT followed the lowest if it came within about 0.6 eV of the hops. Every energy here is DFT's, but which sites a saddle joins, and the stability of each point in other directions, rest on that corrected potential.", "left_out": "The energies have no zero-point or thermal part, and no spin–orbit coupling. The cell is neutral, and the surface has no defects but those named."}, "known_errors": ["Against 87 measured barriers on flat faces, mostly of metals, r²SCAN+rVV10's median error is 26% (0.08 eV), more often too high than too low, which misses our mark of 20%. Between cases that share an adatom or a substrate and differ by over 0.1 eV, it has the right order in 169 of 186 pairs, with a mean error of 47% of the mean difference. The measurements have errors too, and those of different laboratories sometimes differ severalfold. On the 67 that all three have, the median errors are 25% in r²SCAN+rVV10, 26% in PBEsol and 19% in RPBE.", "Against 26 measured adsorption energies of metal atoms, nearly all on metals, r²SCAN+rVV10's median error is 26% (0.53 eV; always guessing the measured median gives 15%), and it binds too strongly in 21. That misses our mark of 10%.", "A harder search from other starts, begun on another potential, was made for 24 random cases of this sort. It changed none of 31 barriers by over 0.03 eV, and 2 more had a value in only one of the searches. Rearranged structures are only met by chance, and it met one over 0.1 eV below the usual search's lowest in 1 of those cases. In one its lowest site was 1.6 eV (20%) higher.", "In 15 random cases on flat metals, two more layers with a finer k-mesh and more vacuum changed barriers by a mean of 0.01 eV (2% of their mean size) and at most 0.03 eV, and adsorption energies by a mean of 0.04 eV (1% or less of their mean size) and at most 0.14 eV. In 1 case the larger cell gave no barrier. In one more the two cells' lowest sites were unlike structures, 2.8 eV apart.", "In 11 random cases on flat metals, a wider cell changed barriers by a mean of 0.01 eV (3% of their mean size) and at most 0.07 eV, and adsorption energies by a mean of 0.04 eV (1% of their mean size) and at most 0.11 eV. In one more the two cells' lowest sites were unlike structures, 1.1 eV apart."], "meanings": "An adsorption energy is from the clean slab and the free atom, and is negative where the atom binds. A barrier for hopping is the highest saddle on the lowest route that was found from the adatom's lowest site to a copy of it, less that site's energy. A structure counts as rearranged, and not as a site, if an atom of the slab has left its place, or if the adatom lies over 2 Å below where it would touch the slab from above (by covalent radii). In an exchange the adatom takes a surface atom's place, and that atom becomes the adatom. Its barrier also counts from the lowest site.", "energies_eV": {"barrier for hopping, in the easiest direction": {"r²SCAN+rVV10": 0.262, "PBEsol": 0.262, "RPBE": 0.227}, "barrier for hopping, in any other direction": {"r²SCAN+rVV10": 1.279, "PBEsol": 1.274, "RPBE": 1.07}, "barrier for exchange with a surface atom": {"r²SCAN+rVV10": 0.339, "PBEsol": 0.335, "RPBE": 0.292}, "adsorption energy": {"r²SCAN+rVV10": -4.417, "PBEsol": -4.521, "RPBE": -3.494}}, "agreement_between_methods": ["The barrier for hopping spans 0.035 eV among these 3 methods, or 14% of their mean size.", "The adsorption energy spans 1.027 eV among these 3 methods, or 25% of their mean size.", "Of the easiest hop and exchange, the easiest hop is lower in r²SCAN+rVV10, PBEsol and RPBE.", "They agree on the sign of each energy that more than one of them gives."], "rates_per_second": {"about": "At 25, 100, 250 and 400 °C, for crossing one copy of that saddle from the site that its barrier counts from, by transition-state theory with no tunnelling or recrossing. Every method takes r²SCAN+rVV10's prefactors, which treat the adatom alone, on a held slab, as a quantum harmonic oscillator. The prefactors haven't been checked against measurements, and an error of 0.1 eV in a barrier changes a rate 49-fold at 25 °C and 5.6-fold at 400 °C.", "hopping, in the easiest direction": {"prefactor": "1.7e12, 1.7e12, 1.7e12, 1.7e12 (from vibrations of 2.0, 3.3 and 3.8 THz at the site, and 3.7 and 4.0 THz across the saddle)", "r²SCAN+rVV10": "6.2e7, 4.8e8, 5.0e9, 1.8e10", "PBEsol": "6.2e7, 4.8e8, 5.0e9, 1.8e10", "RPBE": "2.4e8, 1.4e9, 1.1e10, 3.3e10", "fastest_over_slowest": "3.9, 3, 2.2, 1.8"}, "hopping, in any other direction": {"prefactor": "2.3e12, 2.3e12, 2.3e12, 2.3e12 (from vibrations of 2.0, 3.3 and 3.8 THz at the site, and 2.4 and 4.4 THz across the saddle)", "r²SCAN+rVV10": "5.6e-10, 1.2e-5, 1.1e0, 6.1e2", "PBEsol": "6.7e-10, 1.4e-5, 1.2e0, 6.7e2", "RPBE": "1.9e-6, 8.2e-3, 1.1e2, 2.2e4", "fastest_over_slowest": "3.4e3, 6.6e2, 1.0e2, 37"}, "exchange with a surface atom": {"prefactor": "1.7e12, 1.7e12, 1.7e12, 1.7e12 (assumed to be that for hopping in the easiest direction, so these rates may be tenfold off or more)", "r²SCAN+rVV10": "3.1e6, 4.4e7, 9.1e8, 4.9e9", "PBEsol": "3.6e6, 5.0e7, 9.9e8, 5.2e9", "RPBE": "1.9e7, 1.9e8, 2.6e9, 1.1e10", "fastest_over_slowest": "6.2, 4.3, 2.8, 2.2"}}, "routes_in_r²SCAN+rVV10": {"barrier for hopping, in the easiest direction": "The route runs along the close-packed rows. On the corrected potential the route has 1 move, of 2.5 Å, and advances by (2.5, 0.0) Å.", "barrier for hopping, in any other direction": "The route runs across the close-packed rows. On the corrected potential the route has 1 move, of 3.6 Å, and advances by (0.0, -3.6) Å.", "barrier for exchange with a surface atom": "On the corrected potential the Cu atom that is pushed out ends 4.5 Å from where the adatom was, across the close-packed rows."}, "sites_and_saddles_in_r²SCAN+rVV10": {"lowest site": {"place": "a hollow of the trough", "nearest_neighbours_A": "2 Cu at 2.63, 2 Cu at 2.64, 1 Cu at 2.66", "height_over_the_clean_slab's_outermost_atom_A": 1.45, "most_displaced_atom_of_the_slab": "Cu, by 0.08 Å", "adatom's_Bader_charge_e": 0.23, "adatom's_Hirshfeld_moment_muB": 0.0, "change_in_the_work_function_eV": 0.11, "atoms_around_the_adatom_A": "Sn 0.00 0.00 0.00; Cu -1.26 1.83 -1.41; Cu -1.26 -1.84 -1.41; Cu 1.28 1.83 -1.40; Cu 1.28 -1.83 -1.40; Cu 0.01 0.00 -2.66; Cu -2.50 0.00 -2.55; Cu 2.52 0.00 -2.56"}, "saddle of the hop in the easiest direction": {"energy_over_the_lowest_site_eV": 0.262, "place": "a long bridge, in the trough", "nearest_neighbours_A": "2 Cu at 2.47, 2 Cu at 2.83", "height_over_the_clean_slab's_outermost_atom_A": 1.44, "most_displaced_atom_of_the_slab": "Cu, by 0.25 Å", "adatom's_Bader_charge_e": 0.27, "adatom's_Hirshfeld_moment_muB": 0.0, "change_in_the_work_function_eV": 0.07, "adatom's_rough_share_of_the_motion_along_the_path": 0.92, "atoms_around_the_adatom_A": "Sn 0.00 0.00 0.00; Cu 0.00 2.03 -1.42; Cu 0.00 -2.03 -1.42; Cu 1.24 0.00 -2.54; Cu -1.24 0.00 -2.54; Cu -2.48 -1.79 -1.40; Cu -2.48 1.79 -1.40; Cu 2.48 -1.79 -1.40; Cu 2.48 1.79 -1.40"}, "saddle of the hop in another direction": {"energy_over_the_lowest_site_eV": 1.279, "place": "a short bridge, on a row", "nearest_neighbours_A": "2 Cu at 2.46", "height_over_the_clean_slab's_outermost_atom_A": 2.02, "most_displaced_atom_of_the_slab": "Cu, by 0.09 Å", "adatom's_Bader_charge_e": 0.33, "adatom's_Hirshfeld_moment_muB": 0.0, "change_in_the_work_function_eV": -0.09, "adatom's_rough_share_of_the_motion_along_the_path": 0.96, "atoms_around_the_adatom_A": "Sn 0.00 0.00 0.00; Cu -1.34 0.01 -2.06; Cu 1.34 0.01 -2.06; Cu 0.00 -1.77 -3.16; Cu 0.00 1.78 -3.16; Cu -1.26 -3.54 -2.01; Cu 1.26 -3.54 -2.01; Cu -1.26 3.56 -2.01; Cu 1.26 3.56 -2.01; Cu 3.79 0.01 -2.00; Cu -3.79 0.01 -2.00"}, "saddle of the exchange": {"energy_over_the_lowest_site_eV": 0.339, "nearest_neighbours_A": "1 Cu at 2.53, 1 Cu at 2.61, 1 Cu at 2.65, 1 Cu at 2.73, 1 Cu at 2.75, 1 Cu at 2.82", "height_over_the_clean_slab's_outermost_atom_A": 0.94, "most_displaced_atom_of_the_slab": "Cu, by 1.81 Å, with its neighbours 1 Cu at 2.32, 1 Cu at 2.39, 1 Sn at 2.53, 1 Cu at 2.55, 1 Cu at 2.62 Å", "adatom's_Bader_charge_e": 0.22, "adatom's_Hirshfeld_moment_muB": 0.0, "change_in_the_work_function_eV": 0.01, "adatom's_rough_share_of_the_motion_along_the_path": 0.24, "atoms_around_the_adatom_A": "Sn 0.00 0.00 0.00; Cu -0.56 -2.46 -0.05; Cu 1.24 0.83 -2.15; Cu -1.34 0.83 -2.13; Cu -0.05 2.57 -0.92; Cu 2.43 -0.94 -0.89; Cu -2.47 -1.01 -0.90; Cu -0.06 -0.96 -3.32; Cu 1.16 -2.73 -2.01; Cu 2.48 2.58 -0.93; Cu -2.57 2.58 -0.93; Cu -1.33 -2.79 -2.21"}, "end of the exchange": {"nearest_neighbours_A": "1 Cu at 2.59, 1 Cu at 2.61, 1 Cu at 2.66, 1 Cu at 2.67, 1 Cu at 2.70, 1 Cu at 2.88, 1 Cu at 2.99, 1 Cu at 3.00", "height_over_the_clean_slab's_outermost_atom_A": 0.6, "most_displaced_atom_of_the_slab": "Cu, by 2.60 Å, with its neighbours 1 Cu at 2.35, 1 Cu at 2.39, 1 Cu at 2.44, 1 Cu at 2.50, 1 Sn at 2.59 Å", "place": "in the place of the atom that it pushed out", "adatom's_Bader_charge_e": 0.24, "adatom's_Hirshfeld_moment_muB": 0.0, "change_in_the_work_function_eV": -0.03, "atoms_around_the_adatom_A": "Sn 0.00 0.00 0.00; Cu -1.50 -2.04 0.53; Cu 2.54 -0.21 -0.57; Cu 1.24 1.58 -1.75; Cu -2.60 -0.16 -0.56; Cu -1.31 1.58 -1.75; Cu 1.21 -1.97 -1.71; Cu -0.04 -0.21 -2.98; Cu -1.31 -2.00 -1.82; Cu -0.04 3.34 -0.60; Cu -0.07 -3.78 -0.57; Cu 2.48 -0.22 -3.03; Cu -2.56 -0.21 -3.03"}}, "clean_surface": {"work_function_eV": {"r²SCAN+rVV10": 4.44, "PBEsol": 4.48, "RPBE": 4.18}, "top_layer's_d_band_centre_from_the_Fermi_level_eV": {"r²SCAN+rVV10": {"Cu": -2.43}}}, "free_atom": {"moment_muB": {"r²SCAN+rVV10": 2.0, "PBEsol": 2.0, "RPBE": 2.0}, "has_fractional_occupations_in": ["PBEsol"]}, "run_times": ["r²SCAN+rVV10 relaxation of a bulk metal in the DFT code (1 atoms): 8 s on 8 vCPUs (AMD EPYC).", "r²SCAN+rVV10 relaxation of a clean slab (84 atoms): 425 s on 16 vCPUs (AMD EPYC).", "search for sites and paths on the learned potential PET-MAD-S v1.6.0 (85 atoms): 100 s on 8 vCPUs (Intel Xeon).", "r²SCAN+rVV10 single points that steer the search in the DFT code, 2 runs (85 atoms): 22 to 28 s each on one H100.", "search for sites and paths on the learned potential PET-OMAD-S v1.0.0, corrected to the DFT points so far, 2 runs (85 atoms): 168 to 232 s each on 8 vCPUs (AMD EPYC, Intel Xeon).", "r²SCAN+rVV10 points that settle a minimum, and its search for lower states, in the DFT code, 2 runs (85 atoms): 39 to 46 s each on one H100.", "r²SCAN+rVV10 points that settle a saddle, and its search for lower states, in the DFT code, 4 runs (85 atoms): 41 to 50 s each on one H100.", "r²SCAN+rVV10 single point of a clean slab, with the search for lower states, in the DFT code (84 atoms): 434 s on 16 vCPUs (AMD EPYC).", "r²SCAN+rVV10 states of a free atom in the DFT code (1 atoms): 148 s on 8 vCPUs (AMD EPYC).", "r²SCAN+rVV10 single points for the adatom's vibrations in the DFT code, 3 runs (85 atoms): 25 s each on one H100.", "PBEsol relaxation of a bulk metal in the DFT code (1 atoms): 7 s on 8 vCPUs (AMD EPYC).", "PBEsol relaxation of a clean slab, 2 runs (84 atoms): 30 to 245 s each on 16 vCPUs (AMD EPYC).", "PBEsol single point of a clean slab, with the search for lower states, in the DFT code (84 atoms): 241 s on 16 vCPUs (AMD EPYC).", "PBEsol states of a free atom in the DFT code (1 atoms): 70 s on 8 vCPUs (AMD EPYC).", "PBEsol points that settle a minimum, and its search for lower states, in the DFT code (85 atoms): 54 s on one H100.", "PBEsol points that settle a saddle, and its search for lower states, in the DFT code, 4 runs (85 atoms): 29 to 48 s each on one H100.", "RPBE relaxation of a bulk metal in the DFT code (1 atoms): 6 s on 8 vCPUs (AMD EPYC).", "RPBE relaxation of a clean slab, 2 runs (84 atoms): 29 to 254 s each on 16 vCPUs (AMD EPYC).", "RPBE single point of a clean slab, with the search for lower states, in the DFT code (84 atoms): 245 s on 16 vCPUs (AMD EPYC).", "RPBE states of a free atom in the DFT code (1 atoms): 39 s on 8 vCPUs (AMD EPYC).", "RPBE points that settle a minimum, and its search for lower states, in the DFT code (85 atoms): 34 s on one H100.", "RPBE points that settle a saddle, and its search for lower states, in the DFT code, 4 runs (85 atoms): 29 to 47 s each on one H100."]}